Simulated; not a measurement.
{"material": "Au(001) on WSi₂(001) (molybdenum disilicide structure)", "family": "metal films on silicides and a germanide", "design": {"metal": "Au(001)", "substrate": "WSi2(001)"}, "interface": "Au(001) on WSi₂(001) (molybdenum disilicide structure)", "metal_structure": "fcc", "model": "A clean film on a clean face, at 0 K. It is strained to a common cell with at least six of its atoms to a layer, and never to a smaller one or a multiple of that, even where the two lattices match, so it usually meets the face at many different sites. The work of adhesion is the work to part them, or twice the metal's surface energy if that is less. The contact angle follows from it by the Young–Dupré equation.", "method": "r²SCAN+rVV10 with PAW at 450 eV, in the DFT code. The learned potential PET-MAD searched for the face's reconstruction and the film's placing, and DFT relaxed the lowest that it found, with the ceramic's lower half held and the film's outer layers rigid. There is no dipole correction. Each material's crystal and surface energy, and an insulator's band edges, were calculated once beforehand, and aren't among this design's timed runs.", "check_against_measurements": {"summary": "No measurement of wetting was found for these crystals, so the values are unchecked. On insulating oxides and halides, the same method's changes were 0.73 J/m² off, against 0.84 for predicting none.", "properties": {}}, "work_of_adhesion_J_per_m2": 2.79, "work_to_part_J_per_m2": 2.86, "work_to_part_before_sides_relax_J_per_m2": 2.99, "work_to_part_by_PET_MAD_J_per_m2": 2.1, "given_back_as_sides_relax_J_per_m2": {"film": 0.11, "ceramic": 0.02}, "contact_angle_degrees": 0, "metal_surface_energy_J_per_m2": 1.39, "ceramic_surface_energy_mean_of_both_faces_J_per_m2": 2.97, "first_layer_above_highest_ceramic_atom_angstrom": 1.91, "first_layer_to_nearest_ceramic_atom": {"Au–Si": {"least_angstrom": 2.36, "mean_angstrom": 2.43, "film_atoms": 11, "film_atoms_near_the_least": 11, "near_means_within_angstrom": 0.35}, "Au–W": {"least_angstrom": 3.07, "mean_angstrom": 3.47, "film_atoms": 11, "film_atoms_near_the_least": 6, "near_means_within_angstrom": 0.35}}, "in_the_top_angstrom_of_a_cell_of_the_bare_face": "1 Si", "area_angstrom2": 92.5, "film_principal_strains": [0.0515, -0.049], "angle_as_laid_between_film_shortest_in_plane_bond_and_face_shortest_repeat_degrees": 16.7, "k_mesh": [3, 3, 1], "crystals": ["WSi₂ is indexed in I4/mmm, with a = 3.205 Å, c = 7.796 Å, as DFT relaxed it. It started from the Crystallography Open Database's entry 1532195, which PET-MAD relaxed first."], "structure_relaxed_by_PET_MAD": {"cell_angstrom": [[-9.616, 0.0, 0.0], [-3.205, -9.616, 0.0], [0.0, 0.0, 29.639]], "elements": ["Si", "Si", "Si", "Si", "Si", "Si", "Si", "Si", "Si", "W", "W", "W", "W", "W", "W", "W", "W", "W", "Si", "Si", "Si", "Si", "Si", "Si", "Si", "Si", "Si", "Si", "Si", "Si", "Si", "Si", "Si", "Si", "Si", "Si", "W", "W", "W", "W", "W", "W", "W", "W", "W", "Si", "Si", "Si", "Si", "Si", "Si", "Si", "Si", "Si", "Si", "Si", "Si", "Si", "Si", "Si", "Si", "Si", "Si", "W", "W", "W", "W", "W", "W", "W", "W", "W", "Si", "Si", "Si", "Si", "Si", "Si", "Si", "Si", "Si", "Au", "Au", "Au", "Au", "Au", "Au", "Au", "Au", "Au", "Au", "Au", "Au", "Au", "Au", "Au", "Au", "Au", "Au", "Au", "Au", "Au", "Au", "Au", "Au", "Au", "Au", "Au", "Au", "Au", "Au", "Au", "Au", "Au", "Au", "Au", "Au", "Au", "Au", "Au", "Au", "Au", "Au", "Au", "Au"], "positions_angstrom": [[-8.014, -4.808, 5.5], [-8.014, -1.603, 5.5], [-4.808, -4.808, 5.5], [-4.808, -1.603, 5.5], [-8.014, -8.014, 5.5], [-1.603, -4.808, 5.5], [-1.603, -1.603, 5.5], [-4.808, -8.014, 5.5], [-11.219, -8.014, 5.5], [-9.616, -6.411, 6.761], [-9.616, -3.205, 6.761], [-6.411, -6.411, 6.761], [-6.411, -3.205, 6.761], [-9.616, -9.616, 6.761], [-3.206, -6.411, 6.761], [-3.206, -3.205, 6.761], [-6.411, -9.616, 6.761], [-3.206, -9.616, 6.761], [-8.014, -4.808, 8.028], [-8.014, -1.603, 8.028], [-4.808, -4.808, 8.028], [-4.808, -1.603, 8.028], [-8.014, -8.014, 8.028], [-1.603, -4.808, 8.028], [-1.603, -1.603, 8.028], [-4.808, -8.014, 8.028], [-11.219, -8.014, 8.028], [-9.616, -6.411, 9.328], [-9.616, -3.205, 9.328], [-6.411, -6.411, 9.328], [-6.411, -3.205, 9.328], [-9.616, -9.616, 9.328], [-3.205, -6.411, 9.328], [-3.205, -3.205, 9.328], [-6.411, -9.616, 9.328], [-3.205, -9.616, 9.328], [-8.014, -4.808, 10.631], [-8.014, -1.603, 10.631], [-4.808, -4.808, 10.631], [-4.808, -1.603, 10.631], [-8.014, -8.014, 10.631], [-1.603, -4.808, 10.631], [-1.603, -1.603, 10.631], [-4.808, -8.014, 10.631], [-11.219, -8.014, 10.631], [-9.614, -6.41, 11.924], [-9.615, -3.205, 11.932], [-6.411, -6.412, 11.925], [-6.41, -3.206, 11.936], [-9.613, -9.617, 11.933], [-3.2, -6.41, 11.924], [-3.202, -3.204, 11.928], [-6.41, -9.618, 11.928], [-3.202, -9.617, 11.933], [-8.011, -4.804, 13.238], [-8.01, -1.604, 13.247], [-4.806, -4.803, 13.227], [-4.806, -1.607, 13.252], [-8.017, -8.019, 13.233], [-1.593, -4.802, 13.233], [-1.599, -1.6, 13.253], [-4.804, -8.02, 13.226], [-11.214, -8.02, 13.236], [-9.617, -6.409, 14.461], [-9.61, -3.202, 14.526], [-6.408, -6.421, 14.473], [-6.401, -3.222, 14.529], [-6.412, -0.002, 14.527], [-3.205, -6.402, 14.474], [-3.204, -3.215, 14.512], [-3.205, 0.01, 14.514], [-0.003, 0.015, 14.527], [-8.009, -4.837, 15.79], [-8.01, -1.604, 15.778], [-4.803, -4.832, 15.767], [-4.766, -1.587, 15.803], [-8.0, -7.997, 15.784], [-1.613, -4.818, 15.783], [-1.635, -1.612, 15.805], [-4.799, -8.001, 15.762], [-11.219, -7.989, 15.789], [-15.34, -3.806, 17.777], [-12.429, -3.009, 17.571], [-9.547, -2.201, 17.606], [-16.054, -1.13, 17.631], [-17.28, -7.335, 18.052], [-14.371, -6.449, 17.717], [-11.448, -5.583, 18.037], [-18.173, -4.732, 18.11], [-13.113, -0.292, 17.574], [-13.38, -9.103, 17.696], [-20.158, -8.178, 18.072], [-17.036, -2.901, 19.963], [-14.164, -2.057, 19.862], [-11.349, -1.242, 19.845], [-8.501, -0.408, 19.922], [-19.18, -6.465, 20.129], [-16.182, -5.589, 20.04], [-13.376, -4.683, 19.955], [-10.427, -3.789, 20.033], [-18.315, -9.137, 20.025], [-15.34, -8.244, 19.945], [-12.544, -7.347, 20.019], [-15.235, -3.84, 22.089], [-12.321, -2.966, 22.089], [-9.407, -2.092, 22.089], [-16.109, -1.218, 22.089], [-17.275, -7.337, 22.089], [-14.361, -6.463, 22.089], [-11.447, -5.589, 22.089], [-18.149, -4.715, 22.089], [-13.195, -0.344, 22.089], [-13.486, -9.086, 22.089], [-20.189, -8.211, 22.089], [-17.129, -2.966, 24.139], [-14.215, -2.092, 24.139], [-11.301, -1.218, 24.139], [-8.387, -0.344, 24.139], [-19.169, -6.463, 24.139], [-16.255, -5.589, 24.139], [-13.341, -4.715, 24.139], [-10.427, -3.84, 24.139], [-18.295, -9.086, 24.139], [-15.381, -8.211, 24.139], [-12.467, -7.337, 24.139]]}, "structure_relaxed_by_DFT": {"cell_angstrom": [[-9.616, 0.0, 0.0], [-3.205, -9.616, 0.0], [0.0, 0.0, 29.639]], "elements": ["Si", "Si", "Si", "Si", "Si", "Si", "Si", "Si", "Si", "W", "W", "W", "W", "W", "W", "W", "W", "W", "Si", "Si", "Si", "Si", "Si", "Si", "Si", "Si", "Si", "Si", "Si", "Si", "Si", "Si", "Si", "Si", "Si", "Si", "W", "W", "W", "W", "W", "W", "W", "W", "W", "Si", "Si", "Si", "Si", "Si", "Si", "Si", "Si", "Si", "Si", "Si", "Si", "Si", "Si", "Si", "Si", "Si", "Si", "W", "W", "W", "W", "W", "W", "W", "W", "W", "Si", "Si", "Si", "Si", "Si", "Si", "Si", "Si", "Si", "Au", "Au", "Au", "Au", "Au", "Au", "Au", "Au", "Au", "Au", "Au", "Au", "Au", "Au", "Au", "Au", "Au", "Au", "Au", "Au", "Au", "Au", "Au", "Au", "Au", "Au", "Au", "Au", "Au", "Au", "Au", "Au", "Au", "Au", "Au", "Au", "Au", "Au", "Au", "Au", "Au", "Au", "Au", "Au"], "positions_angstrom": [[-8.014, -4.808, 5.5], [-8.014, -1.603, 5.5], [-4.808, -4.808, 5.5], [-4.808, -1.603, 5.5], [-8.014, -8.014, 5.5], [-1.603, -4.808, 5.5], [-1.603, -1.603, 5.5], [-4.808, -8.014, 5.5], [-11.219, -8.014, 5.5], [-9.616, -6.411, 6.761], [-9.616, -3.205, 6.761], [-6.411, -6.411, 6.761], [-6.411, -3.205, 6.761], [-9.616, -9.616, 6.761], [-3.206, -6.411, 6.761], [-3.206, -3.205, 6.761], [-6.411, -9.616, 6.761], [-3.206, -9.616, 6.761], [-8.014, -4.808, 8.028], [-8.014, -1.603, 8.028], [-4.808, -4.808, 8.028], [-4.808, -1.603, 8.028], [-8.014, -8.014, 8.028], [-1.603, -4.808, 8.028], [-1.603, -1.603, 8.028], [-4.808, -8.014, 8.028], [-11.219, -8.014, 8.028], [-9.616, -6.411, 9.328], [-9.616, -3.205, 9.328], [-6.411, -6.411, 9.328], [-6.411, -3.205, 9.328], [-9.616, -9.616, 9.328], [-3.205, -6.411, 9.328], [-3.205, -3.205, 9.328], [-6.411, -9.616, 9.328], [-3.205, -9.616, 9.328], [-8.014, -4.808, 10.631], [-8.014, -1.603, 10.631], [-4.808, -4.808, 10.631], [-4.808, -1.603, 10.631], [-8.014, -8.014, 10.631], [-1.603, -4.808, 10.631], [-1.603, -1.603, 10.631], [-4.808, -8.014, 10.631], [-11.219, -8.014, 10.631], [-9.617, -6.409, 11.936], [-9.618, -3.203, 11.933], [-6.413, -6.411, 11.93], [-6.41, -3.206, 11.931], [-9.616, -9.616, 11.933], [-3.204, -6.409, 11.93], [-3.204, -3.202, 11.926], [-6.412, -9.619, 11.925], [-3.208, -9.616, 11.929], [-8.02, -4.804, 13.231], [-8.013, -1.603, 13.238], [-4.81, -4.803, 13.225], [-4.813, -1.598, 13.242], [-8.023, -8.007, 13.23], [-1.597, -4.809, 13.232], [-1.599, -1.604, 13.248], [-4.808, -8.016, 13.224], [-11.214, -8.015, 13.232], [-9.623, -6.407, 14.489], [-9.612, -3.19, 14.533], [-6.409, -6.417, 14.488], [-6.392, -3.209, 14.522], [-6.418, -0.008, 14.528], [-3.211, -6.405, 14.494], [-3.199, -3.194, 14.52], [-3.213, -0.005, 14.521], [-0.014, 0.005, 14.525], [-7.987, -4.792, 15.758], [-8.011, -1.602, 15.785], [-4.783, -4.787, 15.757], [-4.776, -1.608, 15.826], [-8.002, -8.043, 15.767], [-1.628, -4.766, 15.771], [-1.63, -1.57, 15.856], [-4.83, -8.045, 15.752], [-11.256, -8.031, 15.767], [-15.346, -3.799, 17.751], [-12.381, -3.046, 17.56], [-9.5, -2.214, 17.643], [-16.068, -1.148, 17.654], [-17.212, -7.327, 17.983], [-14.359, -6.453, 17.635], [-11.482, -5.652, 17.961], [-18.208, -4.767, 18.036], [-13.109, -0.328, 17.566], [-13.371, -9.14, 17.652], [-20.105, -8.194, 18.002], [-17.078, -2.926, 19.883], [-14.156, -2.072, 19.781], [-11.342, -1.245, 19.775], [-8.465, -0.404, 19.848], [-19.175, -6.476, 20.011], [-16.179, -5.585, 19.927], [-13.388, -4.701, 19.848], [-10.47, -3.817, 19.924], [-18.266, -9.132, 19.926], [-15.312, -8.245, 19.842], [-12.547, -7.374, 19.904], [-15.239, -3.848, 21.926], [-12.325, -2.974, 21.926], [-9.411, -2.1, 21.926], [-16.113, -1.226, 21.926], [-17.278, -7.345, 21.926], [-14.364, -6.471, 21.926], [-11.45, -5.597, 21.926], [-18.153, -4.723, 21.926], [-13.199, -0.352, 21.926], [-13.49, -9.094, 21.926], [-20.192, -8.219, 21.926], [-17.133, -2.974, 23.976], [-14.219, -2.1, 23.976], [-11.305, -1.226, 23.976], [-8.391, -0.352, 23.976], [-19.173, -6.471, 23.976], [-16.259, -5.597, 23.976], [-13.345, -4.723, 23.976], [-10.431, -3.848, 23.976], [-18.298, -9.094, 23.976], [-15.384, -8.219, 23.976], [-12.47, -7.345, 23.976]]}, "work_of_adhesion_is_capped": "The calculated work to part is larger than the metal's own work of cohesion, so the work of adhesion is the latter. The work to part is the interface's, and a margin of under about 0.1 J/m² doesn't settle which would break first.", "run_times": ["search of a film's placings with PET-MAD (125 atoms): 70 s on 16 vCPUs (AMD EPYC).", "r²SCAN+rVV10 relaxation of a slab, 5 runs (44 to 125 atoms): 29 to 354 s each on 16 vCPUs (AMD EPYC, Intel Xeon)."]}